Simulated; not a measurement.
{"formula": "Y4In2O", "space_group": "P2_1/m", "property": "electric field gradients and quadrupole couplings", "method": {"name": "r²SCAN", "program": "dft", "known_error": "In our tests on 74 crystals, none a known magnet or with a U, 83 quadrupole couplings lay typically 10% from the measured ones, but small ones can be far off, and in four salts with nearly degenerate d orbitals Fe's Mössbauer splittings were mostly 1.6 to 3 times too large."}, "notes": ["The gradients are for atoms at rest. Vzz is the tensor's principal value of largest size. A coupling is the size of eQVzz/h, for the isotope's tabulated quadrupole moment Q (Stone, IAEA, INDC(NDS)-0833, 2021). A site's number counts its element's sites in the structure's order.", "Spin–orbit coupling is left out, which can move the gradients at and beside In. In our tests it moved some heavy elements' by next to nothing, and Bi's in Bi₂Se₃ by over half.", "The gradients are those of the magnetic state, whose order, uneven filling of the orbitals or slight distortion can give a site a gradient or an asymmetry that the structure's symmetry forbids. Where it makes a site's atoms differ, the largest is given. An NQR line leaves out the hyperfine field of that order, which would split it."], "caution": "Some of these results are doubtful; see the notes after them.", "structure": {"cell": {"a": 6.37, "b": 6.851, "c": 9.068, "beta": 110.67}, "sites": [["Y", "2e", 0.0807, 0.25, 0.3513], ["Y", "2e", 0.1311, 0.25, 0.9497], ["Y", "4f", 0.464, 0.5024, 0.7236], ["In", "2e", 0.6926, 0.25, 0.0268], ["In", "2e", 0.8115, 0.25, 0.5873], ["O", "2e", 0.2984, 0.25, 0.208]], "relaxed_in": "r²SCAN", "starting_structure": "a calculated one from the Alexandria database"}, "values": {"sites": {"Y1": {"Vzz_1e21_V_per_m2": -11.4, "asymmetry": 0.19}, "Y2": {"Vzz_1e21_V_per_m2": -8.49, "asymmetry": 0.74}, "Y3": {"Vzz_1e21_V_per_m2": -5.45, "asymmetry": 0.72}, "In1": {"Vzz_1e21_V_per_m2": -5.12, "asymmetry": 0.82, "Vzz_axis": "towards a neighbouring Y", "isotope": "115In", "quadrupole_coupling_size_MHz": 95.5, "highest_NQR_line_MHz": 15.0}, "In2": {"Vzz_1e21_V_per_m2": 10.7, "asymmetry": 0.37, "Vzz_axis": "at 52° to its shortest bond (to Y)", "isotope": "115In", "quadrupole_coupling_size_MHz": 199, "highest_NQR_line_MHz": 32.8}, "O": {"Vzz_1e21_V_per_m2": -0.3, "asymmetry": 0.22, "isotope": "17O", "quadrupole_coupling_size_MHz": 0.183, "highest_NQR_line_MHz": 0.055}}}, "ground_state": {"method": "r²SCAN", "program": "dft", "energy_above_hull_meV_per_atom": 40, "magnetic_order": "ferromagnetic"}, "notes_on_the_results": {"notes": ["By Löwdin's projections, In1's p orbital along the axis of Vzz holds 0.97 electrons, and the two across it 0.92 each on average; In2's p orbital along the axis of Vzz holds 0.90 electrons, and the two across it 0.97 each on average. These counts move charge from anions to cations, so they compare only between sites with like neighbours, and to about 0.03 electron. In our tests an imbalance of under 0.2 electron followed the gradient poorly.", "At Y1, Y2, Y3 and O, a coarser mesh of k-points may change the gradient by up to a quarter, or by 0.04 × 10²¹ V/m² where it is small.", "Where the asymmetry is near 1, Vzz's sign and axis say little.", "The remaining notes are on the crystal's structure and ground state.", "DFT often gives a metal weak moments that the real one lacks, so this one's may not be real."]}, "run_times": {"this_property": ["r²SCAN single point with electric field gradients, 2 runs (14 atoms, spin-polarised): 60 s (252 k-points) and 2.6 min (528 k-points) on 16 vCPUs (AMD EPYC).", "r²SCAN single point (14 atoms, 252 k-points, spin-polarised): 92 s on 16 vCPUs (AMD EPYC).", "Together these used 83 vCPU-minutes."]}}